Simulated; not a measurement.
{"formula": "Pd2Ge", "space_group": "P-62m", "property": "dilute substitutional solute", "of": {"solute": "As"}, "method": {"name": "r²SCAN supercell, relaxed in a fixed cell and corrected for its strain", "program": "dft", "known_error": "In pure non-magnetic metals, plain r²SCAN missed 22 measured heats of solution by 0.13 eV on average and up to 0.5, 32 changes of volume by 0.6 Å³ and up to 3.8, with transition metals' the worst, and 18 bindings with a vacancy by 0.07 eV and up to 0.2, and all three heats at saturation were 0.3 to 0.7 eV too high; no compound was checked."}, "notes": ["One atom of As took the place of one of Ge or Pd in a supercell of 54 atoms that repeats every 9.7 Å, and the atoms were relaxed in the fixed cell. Each of four unlike sites was calculated.", "An element's sites are numbered in the order in which the structure lists them."], "caution": "The crystal's structure or ground state is in some doubt; see the notes after the results.", "values": {"replaces": "Ge", "site": ["Ge", "2d", "1/3", "2/3", 0.5], "heat_of_solution_from_its_element_eV": -0.89, "chemical_potential_of_the_replaced_atom_for_that_heat_from_its_element_eV": -1.15, "heat_of_solution_at_saturation_eV": -0.12, "change_of_volume_Å3_per_solute_atom": 1.0}, "structure": {"cell": {"a": 6.671, "c": 3.514}, "sites": [["Pd", "3f", 0.3931, 0, 0], ["Pd", "3g", 0.733, 0, 0.5], ["Ge", "1a", 0, 0, 0], ["Ge", "2d", "1/3", "2/3", 0.5]], "relaxed_in": "r²SCAN", "starting_structure": "a calculated one from the Materials Project"}, "ground_state": {"method": "r²SCAN", "program": "dft", "energy_above_hull_meV_per_atom": 0, "magnetic_order": "none"}, "notes_on_the_results": {"notes": ["Its heat of solution on Ge2 is −0.89 eV, counted from black As (space group Cmce, not its usual form), so dissolving it gives off heat. That is for the growth of the host that favours the solute most, with a chemical potential, counted from the element at 0 K, of −1.15 eV for Ge, in equilibrium with solid Pd₂₁Ge₈ from the Materials Project. The heat would be −0.85 eV on Ge1, 1.20 eV on Pd1 and 1.83 eV on Pd2, in the growth that favours each. So those differences needn't be site preferences. The As prefers the site of Ge2 to that of Pd1 by 2.61 eV where the host is grown poorest in Ge, and the site of Ge2 to that of Pd1 by 1.04 eV where it is poorest in Pd. At saturation the heat on Ge2 is −0.12 eV, with chemical potentials, counted from the elements at 0 K, of −0.29 eV for As and −0.67 eV for Ge, in equilibrium with solid Pd₆GeAs₂ (structure by analogy). That heat depends on how stable solid Pd₆GeAs₂ really is, for which only a predicted structure was used. With little or no cost even then, it may dissolve far beyond the dilute limit, or form a compound that isn't listed.", "With the As on Ge2, relaxing moves the nearest atoms: 9 Pd by 0.02 Å outwards on average. The As stays on the site, and as nearest neighbours has 9 Pd at 2.46 to 2.75 Å. By the cell's stress and the host's bulk modulus, each atom of As would swell the crystal by 1.0 Å³, or 7% of a mean atom's volume. This state has no moments, and no run started with one on the solute.", "On Ge1 the As would change the volume by +1.0 Å³, and has 9 Pd at 2.51 to 2.62 Å. On Pd1 it would change the volume by +7.3 Å³, and has 6 Pd at 2.66 to 3.14 Å and 5 Ge at 2.70 to 2.97 Å. On Pd2 it would change the volume by +8.4 Å³, and has 4 Ge at 2.57 to 2.81 Å and 6 Pd at 2.63 to 2.98 Å.", "No site between the atoms was calculated. Each cell was relaxed again after the As had been pushed 0.3 Å off its place, so that no symmetry could hold it. That gained no more than 0.02 eV. A lower form may still have been missed. Zero-point motion and the entropy of vibrations are left out.", "The remaining notes are on the crystal's structure and ground state.", "Learned potentials relaxed some other structures of this formula and put them higher, and DFT didn't calculate them, so one may still be lower."]}, "run_times": {"this_property": ["Choice of a supercell: 2 s on 16 vCPUs (AMD EPYC).", "r²SCAN single point (9 atoms, 1,050 k-points): 47 s on 16 vCPUs (AMD EPYC).", "r²SCAN single point, 10 runs: from 36 s (9 atoms, 1,050 k-points) to 3.0 min (54 atoms, 175 k-points) on 16 vCPUs (AMD EPYC), summing to 16 min.", "r²SCAN relaxation in a fixed cell, 12 runs (54 atoms, 3×3×3 k-mesh): from 33 s (4 steps) to 1.8 min (5 steps) on 16 vCPUs (AMD EPYC), summing to 14 min.", "Together these used 8.0 vCPU-hours.", "Its runs, timed or not, include those on the perfect crystal, but not any shared ones behind its elements' energies and its competing phases."]}}